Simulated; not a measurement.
{"formula": "Tl3CuMn2Cl8", "space_group": "P-3m1", "property": "band gap", "method": {"name": "HSE06, without phonons or spin–orbit coupling, but for the values that name the coupling", "program": "dft", "known_error": "In our tests on 44 magnetic insulators of 3d metals, HSE06 missed the measured gap, mostly an edge of absorption, by 0.7 eV on average, and was usually too wide."}, "notes": ["Whether the gap is direct is judged in the zone of the magnetic cell, which is twice as large as the crystal's primitive cell and folds its bands.", "Excitations within a partly filled d shell can absorb light far below this gap.", "That is with the moments along c, and is only an estimate, since a magnet's band edges may be other states in the two methods.", "The remaining notes are on the crystal's structure and ground state.", "r²SCAN binds monovalent Cu in halides too weakly against divalent Cu and the metal, by 0.3 to 0.5 eV for each Cu atom in our tests against measurement. So it makes the real CuCl, CuBr and CuI unstable, and halides with less Cu too stable.", "r²SCAN+U+rVV10 can choose the wrong magnetic order, or give one to a crystal that really has none."], "caution": "The crystal's structure or ground state is in some doubt; see the notes after the results.", "values": {"band_gap_eV": 3.58, "gap_type": "direct", "least_direct_gap_eV": 3.58, "band_gap_with_spin_orbit_eV": 3.15, "sizes_of_the_largest_moments_within_atomic_spheres_μB": {"Mn": 4.28}}, "structure": {"cell": {"a": 6.969, "c": 8.931}, "sites": [["Tl", "1a", 0, 0, 0], ["Tl", "2d", "1/3", "2/3", 0.3903], ["Cu", "1b", 0, 0, 0.5], ["Mn", "2d", "1/3", "2/3", 0.7996], ["Cl", "2d", "1/3", "2/3", 0.0575], ["Cl", "6i", 0.1586, 0.8414, 0.6803]], "relaxed_in": "r²SCAN+U+rVV10 (U = 1.7 eV on Mn)", "starting_structure": "a calculated one from the Alexandria database"}, "ground_state": {"method": "r²SCAN+U+rVV10", "program": "dft", "energy_above_hull_meV_per_atom": 106, "band_gap_eV": 2.25, "band_gap_with_spin_orbit_eV": 1.82, "magnetic_order": "antiferromagnetic"}, "notes_on_the_results": {"notes": ["The gap with spin–orbit coupling is HSE06's, less the 0.43 eV that the coupling takes from the gap in r²SCAN+U+rVV10 on this structure.", "The remaining notes are on the crystal's structure and ground state.", "The ground state's band edges weren't searched for again with spin–orbit coupling, so its gap with that may be too wide."]}, "run_times": {"this_property": ["HSE06 single point with band energies (28 atoms, 12 k-points, bands at 10 k-points, spin-polarised): 2.3 min on 32 vCPUs (Intel Xeon)."]}}